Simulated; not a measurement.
{"formula": "InAl11O17", "space_group": "P6_3/mmc", "property": "band gap", "method": {"name": "HSE06, without phonons or spin–orbit coupling, but for the values that name the coupling", "program": "dft"}, "structure": {"cell": {"a": 5.597, "c": 22.855}, "sites": [["In", "2c", "1/3", "2/3", 0.25], ["Al", "2a", 0, 0, 0], ["Al", "4f", "1/3", "2/3", 0.5247], ["Al", "4f", "1/3", "2/3", 0.6752], ["Al", "12k", 0.1673, 0.3346, 0.1053], ["O", "2d", "1/3", "2/3", 0.75], ["O", "4e", 0, 0, 0.1396], ["O", "4f", "1/3", "2/3", 0.0548], ["O", "12k", 0.157, 0.314, 0.5491], ["O", "12k", 0.4985, 0.997, 0.1436]], "relaxed_in": "r²SCAN", "starting_structure": "a calculated one from the Materials Project"}, "values": {"band_gap_eV": 4.74, "gap_type": "indirect", "valence_top_at": "K", "conduction_bottom_at": "M", "least_direct_gap_eV": 4.8, "least_direct_gap_at": "M", "band_gap_with_spin_orbit_eV": 4.72}, "ground_state": {"method": "r²SCAN", "program": "dft", "energy_above_hull_meV_per_atom": 38, "band_gap_eV": 4.05, "magnetic_order": "none"}, "notes_on_the_results": {"notes": ["The gap with spin–orbit coupling is HSE06's, less the 0.02 eV that the coupling takes from the gap in r²SCAN on this structure."], "on_the_method": {"known_error": "In our tests on crystals other than halides to which it gave 4 to 6 eV, HSE06 missed 14 measured band gaps by 0.4 eV on average, nearly always too narrow, and 28 edges of absorption by as much, either way."}}, "run_times": {"this_property": ["HSE06 single point with band energies (58 atoms, 16 k-points, bands at 1 k-point): 41 s on 16 vCPUs (AMD EPYC).", "r²SCAN+SOC single point with band energies (58 atoms, 16 k-points, with a search for the band edges over many further k-points): 29 s on 16 vCPUs (AMD EPYC).", "Together these used 19 vCPU-minutes.", "Of these, the runs added for a study of the band edges with spin–orbit coupling (methods run: r²SCAN+SOC) used 7.7 vCPU-minutes.", "A calculation may also rest on runs that weren't added for it."]}}